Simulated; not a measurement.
{"material": "amorphous Zr₅₈Ba₃₃Si₉ oxide", "family": "amorphous high-κ oxides", "design": {"base": "Zr", "second": "Si", "second_percent": 9, "third": "Ba", "third_percent": 33, "fourth": null, "fourth_percent": 0, "nitrogen": 0}, "nominal_atomic_percent": {"Ba": 12.36, "O": 62.55, "Si": 3.37, "Zr": 21.72}, "method": "One cell of this glass, which learned potentials quenched from the melt and DFT then relaxed. One cell's values scatter about the glass's. Springs kept the hot anions from pairing. So fast a quench leaves more disorder than a real glass has, and the composition may really crystallise or unmix. VASP then calculated the cells in r²SCAN+rVV10 at one k-point, without spin. A cell counts as relaxed if no force is over 0.15 eV/Å. A learned potential proposes how the ions follow a strain or a field, and directions in which it slides are pinned. That can leave one cell's modulus a fifth too high. The moduli are Voigt's averages, an upper bound. Neighbours are counted within 1.32 times the cation's usual distance to its three nearest anions, and their means are over the cations. The mean bond length averages each kind of bond's median. The formation energy is from the elements' crystals and molecules, whose runs had their own cutoff and k-meshes, with no correction. The electrons' responses are plain r²SCAN's. The spectrum is of independent electrons on a finer mesh, with the empty bands raised by HSE06's shift. Tauc's line is fitted where α is 30,000 to 200,000 per cm, and no gap is given where it ends well below the cells' lowest transitions. The index is at 633 nm, from ε∞ in a finite field, with that spectrum's dispersion.", "check_against_measurements": {"summary": "Against measurements on dense films and bulk glasses of oxides and oxynitrides, this method's mean error, and its root-mean-square error in a change, were: density 1% low and 5% (45 cases); Young's modulus 18% low and 21% (29 cases); index 1% high and 3% (34 cases); dielectric constant κ 3% low and 37% (76 cases); Tauc gap 13% low and 23% (31 cases, and 1 with no value). Over amorphous materials of all sorts, they were 1% high and 2% for 50 bond lengths, and 1% high and 13% for 53 coordination numbers. No formation energy or thermal conductivity was compared.", "properties": {"density": {"bar": "met", "least_change_taken_as_resolved": "12%"}, "Young's modulus": {"bar": "missed, with an error in a change of 21% (23% among films), against a bar of 11% and 64% for predicting no change", "least_change_taken_as_resolved": "26%"}, "refractive index": {"bar": "missed, with an error in a change of 4.1% among films, against a bar of 3.5% and 19% for predicting no change", "least_change_taken_as_resolved": "7%"}, "dielectric constant κ": {"bar": "missed, with an error in a change of 37% (45% among films), against a bar of 15% and 90% for predicting no change", "least_change_taken_as_resolved": "57%"}, "Tauc gap": {"bar": "missed, with an error in a change of 23%, against a bar of 9% and 39% for predicting no change", "least_change_taken_as_resolved": "26%"}, "mean bond length": {"bar": "missed, with an error in a change of 2.7% among films, against a bar of 2% and 22% for predicting no change", "least_change_taken_as_resolved": "4%"}, "mean coordination number": {"bar": "missed, with an error in a change of 13% (15% among films), against a bar of 10% and 69% for predicting no change", "least_change_taken_as_resolved": "17%"}}}, "known_limit": "In the comparison with measurements, five of nine films with much La or Zr had a calculated κ of 1.6 to 1.8 times the measured one, though two of LaLuO₃ had a third too little. So a rise in κ that comes from adding either may not be real.", "atoms_in_the_cell": {"Ba": 12, "O": 62, "Si": 4, "Zr": 21}, "density_g_per_cm3": 4.862, "youngs_modulus_gpa": 74.848, "mean_coordination": 5.946, "mean_bond_length_angstrom": 2.297, "formation_energy_ev_per_atom": -3.468, "static_dielectric_constant": 15.467, "refractive_index": 1.925, "tauc_gap_ev": 5.235, "bulk_modulus_gpa": 67.321, "shear_modulus_gpa": 28.466, "electronic_dielectric_constant": 3.595, "hse06_gap_between_levels_at_gamma_ev": 4.493, "failures": [], "structure_from_the_learned_potential": {"cubic_cell_side_angstrom": 11.705, "positions_angstrom": {"Ba": [[3.547, 8.939, 0.719], [9.075, 8.639, 9.609], [6.046, 4.448, 4.949], [9.281, 1.125, 7.834], [2.873, 10.384, 8.181], [6.744, 6.949, 0.834], [11.587, 11.01, 10.721], [4.786, 6.231, 8.964], [2.131, 4.687, 4.403], [8.942, 10.338, 2.373], [11.398, 7.615, 1.023], [1.6, 2.847, 8.27]], "O": [[6.241, 3.21, 8.783], [1.227, 5.302, 9.062], [8.018, 3.121, 11.677], [11.164, 11.286, 3.899], [0.474, 9.115, 8.675], [10.851, 5.414, 2.266], [7.712, 6.621, 4.691], [0.923, 1.654, 2.3], [8.948, 7.654, 2.193], [11.243, 1.613, 9.771], [11.022, 6.9, 10.004], [4.805, 8.826, 5.896], [4.488, 10.597, 10.64], [5.276, 8.241, 2.511], [2.848, 7.757, 8.052], [11.187, 4.103, 11.272], [2.761, 8.795, 4.288], [4.815, 1.843, 3.979], [8.773, 0.628, 10.742], [6.987, 5.282, 10.126], [1.936, 4.204, 1.568], [4.136, 2.939, 10.847], [2.252, 0.022, 11.637], [10.664, 8.178, 6.608], [6.007, 2.786, 1.436], [0.817, 10.023, 6.254], [6.828, 11.581, 0.881], [3.569, 1.04, 8.989], [10.592, 1.788, 5.746], [1.399, 10.086, 2.076], [6.827, 0.326, 7.408], [7.575, 1.377, 3.051], [4.387, 11.599, 6.52], [6.391, 10.504, 4.512], [6.104, 1.158, 10.414], [3.817, 1.574, 1.359], [9.258, 6.09, 8.143], [1.803, 2.211, 5.647], [11.428, 8.226, 4.039], [5.374, 9.675, 8.37], [8.379, 3.591, 6.627], [1.143, 6.822, 5.757], [5.013, 5.066, 0.201], [11.598, 3.404, 3.914], [4.245, 11.018, 2.556], [10.265, 6.084, 5.205], [4.42, 2.614, 6.675], [1.88, 7.768, 11.078], [4.263, 4.557, 3.115], [9.312, 3.621, 9.353], [5.588, 8.205, 10.544], [7.687, 5.043, 2.099], [11.193, 4.177, 7.331], [9.999, 9.537, 0.119], [6.779, 6.014, 7.241], [10.244, 10.496, 7.885], [3.911, 5.917, 5.915], [7.104, 10.395, 10.25], [7.757, 8.906, 6.935], [8.908, 3.874, 3.916], [10.059, 2.424, 1.403], [2.111, 0.08, 4.183]], "Si": [[5.645, 9.689, 9.948], [7.265, 0.144, 11.046], [11.374, 9.547, 7.304], [11.365, 7.291, 5.368]], "Zr": [[3.95, 3.823, 1.384], [6.182, 3.585, 10.963], [6.263, 10.234, 6.534], [10.86, 5.034, 9.206], [0.316, 1.411, 4.352], [3.966, 0.95, 10.996], [2.306, 0.254, 1.983], [7.789, 4.582, 8.33], [8.161, 3.046, 2.103], [1.246, 7.297, 9.363], [10.14, 3.73, 5.593], [0.939, 9.921, 4.07], [5.345, 1.52, 8.044], [9.063, 6.0, 3.223], [8.326, 7.079, 6.472], [0.001, 3.714, 1.718], [3.117, 7.609, 6.041], [4.767, 9.463, 3.852], [3.587, 1.263, 5.341], [5.74, 0.963, 2.413], [9.903, 2.512, 10.99]]}}, "structure_relaxed_by_dft": {"cubic_cell_side_angstrom": 11.682, "positions_angstrom": {"Ba": [[3.553, 8.888, 0.72], [9.065, 8.636, 9.547], [6.03, 4.428, 4.973], [9.251, 1.145, 7.818], [2.837, 10.395, 8.223], [6.806, 6.977, 0.77], [11.552, 10.971, 10.743], [4.729, 6.165, 8.948], [2.131, 4.665, 4.456], [8.883, 10.34, 2.463], [11.368, 7.643, 1.03], [1.575, 2.806, 8.291]], "O": [[6.207, 3.243, 8.77], [1.247, 5.297, 9.038], [8.014, 3.056, 11.649], [11.139, 11.253, 3.865], [0.436, 9.114, 8.661], [10.863, 5.429, 2.274], [7.692, 6.565, 4.676], [0.93, 1.661, 2.296], [8.935, 7.662, 2.227], [11.253, 1.597, 9.745], [10.992, 6.884, 9.997], [4.801, 8.823, 5.861], [4.47, 10.569, 10.613], [5.32, 8.22, 2.491], [2.845, 7.783, 8.051], [11.184, 4.084, 11.249], [2.757, 8.757, 4.242], [4.788, 1.821, 3.976], [8.773, 0.604, 10.7], [7.006, 5.282, 10.133], [1.95, 4.205, 1.587], [4.149, 2.953, 10.857], [2.25, 0.031, 11.596], [10.63, 8.172, 6.588], [6.02, 2.769, 1.481], [0.827, 10.007, 6.232], [6.797, 11.548, 0.867], [3.565, 1.071, 8.988], [10.537, 1.778, 5.709], [1.368, 10.066, 2.036], [6.816, 0.351, 7.382], [7.595, 1.317, 3.053], [4.36, 11.58, 6.532], [6.35, 10.552, 4.458], [6.104, 1.15, 10.373], [3.826, 1.559, 1.362], [9.261, 6.081, 8.115], [1.765, 2.19, 5.653], [11.414, 8.205, 4.031], [5.357, 9.682, 8.326], [8.34, 3.581, 6.625], [1.142, 6.806, 5.774], [5.038, 5.072, 0.249], [11.562, 3.41, 3.914], [4.222, 10.969, 2.515], [10.242, 6.066, 5.199], [4.392, 2.632, 6.656], [1.857, 7.793, 11.049], [4.251, 4.553, 3.145], [9.302, 3.608, 9.343], [5.544, 8.165, 10.485], [7.74, 5.032, 1.998], [11.164, 4.135, 7.319], [9.919, 9.505, 0.106], [6.772, 6.032, 7.255], [10.203, 10.505, 7.823], [3.91, 5.912, 5.984], [7.087, 10.351, 10.221], [7.753, 8.915, 6.844], [8.845, 3.856, 3.91], [10.06, 2.401, 1.402], [2.109, 0.069, 4.164]], "Si": [[5.621, 9.659, 9.905], [7.258, 0.126, 11.014], [11.342, 9.548, 7.27], [11.343, 7.272, 5.363]], "Zr": [[3.962, 3.811, 1.407], [6.187, 3.593, 10.97], [6.25, 10.243, 6.502], [10.852, 5.016, 9.19], [0.297, 1.407, 4.336], [3.976, 0.948, 10.984], [2.31, 0.252, 1.968], [7.779, 4.592, 8.331], [8.153, 3.012, 2.096], [1.229, 7.294, 9.338], [10.1, 3.724, 5.575], [0.949, 9.893, 4.041], [5.334, 1.541, 8.027], [9.049, 5.976, 3.197], [8.32, 7.065, 6.443], [0.019, 3.716, 1.719], [3.112, 7.615, 6.044], [4.76, 9.435, 3.824], [3.557, 1.252, 5.346], [5.745, 0.921, 2.444], [9.897, 2.486, 10.972]]}}, "run_times": ["melt and quench on the learned potential PET-MAD-S 1.6 (with VASP's single points, to correct its pressure), 6 runs (99 to 101 atoms): 4,994 to 6,849 s each on 4 vCPUs (AMD EPYC, Intel Xeon).", "r²SCAN+rVV10 relaxation in VASP, 6 runs (99 to 101 atoms): 381 to 2,844 s each on 16 vCPUs (AMD EPYC, Intel Xeon).", "r²SCAN response to a field in VASP, 4 runs (99 to 101 atoms): 1,507 to 3,226 s each on 16 vCPUs (AMD EPYC, Intel Xeon).", "r²SCAN+rVV10 force constants in VASP, 4 runs (99 to 101 atoms): 611 to 1,458 s each on 16 vCPUs (AMD EPYC, Intel Xeon).", "r²SCAN+rVV10 elastic constants in VASP, 6 runs (99 to 101 atoms): 528 to 1,787 s each on 16 vCPUs (AMD EPYC, Intel Xeon).", "HSE06 levels in VASP, 4 runs (99 to 101 atoms): 165 to 511 s each on 16 vCPUs (AMD EPYC).", "r²SCAN optical spectrum in VASP, 4 runs (99 to 101 atoms): 870 to 1,232 s each on 16 vCPUs (Intel Xeon)."]}